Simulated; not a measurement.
{"formula": "CaHfTaIr2", "space_group": "I-4m2", "property": "Bader charges", "method": {"name": "r²SCAN, with Bader's analysis of the density", "program": "our DFT code", "known_error": "In our tests on over 100 crystals, our DFT code's and VASP's mean charges of an element differed by 0.01 e in the median, and by about 0.3 e at most, in perchlorates, where our DFT code's match a calculation with all the electrons."}, "notes": ["A Bader charge is not an oxidation state: in a salt it's usually smaller, and in an alloy it also counts how the atoms share the space.", "Our own script averages the atoms' charges, and gives any maximum of the density on a bond between two like atoms of a non-metal or metalloid to those atoms.", "Electrons between the atoms, as in an electride, count as an atom's unless the density has a maximum there.", "The values leave out spin–orbit coupling."], "values": {"mean_charges_e": {"Ca": 1.42, "Hf": 1.55, "Ta": 1.15, "Ir": -2.06}, "mean_basin_volumes_Å3": {"Ca": 14.0, "Hf": 14.8, "Ta": 17.2, "Ir": 30.0}}, "structure": {"cell": {"a": 4.449, "c": 10.704}, "sites": [["Ca", "2a", 0, 0, 0], ["Hf", "2c", 0, 0.5, 0.25], ["Ta", "2d", 0, 0.5, 0.75], ["Ir", "4e", 0, 0, 0.3796]], "relaxed_in": "r²SCAN", "starting_structure": "a calculated one from the Alexandria database"}, "ground_state": {"method": "r²SCAN", "program": "our DFT code", "energy_above_hull_meV_per_atom": 10, "magnetic_order": "none"}, "run_times": {"this_property": ["Our DFT code, r²SCAN single point with Bader charges (5 atoms, 864 k-points): 30 s on 4 vCPUs (AMD EPYC)."]}}